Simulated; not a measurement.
{"formula": "Ba2CrF6", "space_group": "Cmce", "property": "relaxed structure and formation energy", "method": {"name": "r²SCAN+U (U = 1 eV on Cr)", "program": "dft", "known_error": "On oxides and halides with a U in our tests, it missed measured formation enthalpies by 0.03 eV per atom and volumes by 1% on average. Its competing phases and elements may have used any of our builds. Put on one zero, their energies agreed within 0.13 meV per atom in nine of ten, but about one magnetic run in fifty ended in another state."}, "notes": ["The hull is built from a list of measured and predicted phases of these elements, in the same method. Most of those were relaxed by a learned potential and then loosely by DFT, which in a few left the potential's cell as it was.", "The energies of the metals with a U, and of O₂, F₂ and Cl₂, each have a shift that is fitted to measured formation enthalpies.", "In our tests on fluorides of Cr and Co, the method favoured the metal's higher valence by about 0.2 eV per metal atom, which bears on the energy above the hull.", "A label such as F1 counts that element's sites, in the structure's order.", "The formation energy is relative to bcc Ba, Cr's fitted energy and F₂'s fitted energy.", "Our list of phases has no other structure of this formula, so none was compared.", "The relaxed crystal is itself among the listed phases, one from the Materials Project.", "In our tests on five chlorides and bromides, the gap in r²SCAN with a U was up to 1.5 eV too narrow. We have tested no fluoride, whose gap may be several eV too narrow.", "r²SCAN+U can choose the wrong magnetic order, or give one to a crystal that really has none."], "caution": "Some of these results are doubtful; see the notes after them.", "values": {"formation_energy_eV_per_atom": -3.706, "energy_above_hull_meV_per_atom": 34, "band_gap_eV": 2.54, "gap_is_direct": false, "least_direct_gap_eV": 2.55, "density_g_per_cm3": 5.17, "volume_Å3_per_atom": 15.71, "magnetic_order": "ferromagnetic", "kind_of_order_is_decided_in_this_method": false, "net_moment_μB_per_formula_unit": 4.0, "dimensions_of_bonding": 3, "is_polar": false, "nearest_neighbours_Å": {"Cr–F": 1.95, "Ba–F": 2.6}, "neighbours": {"Ba": "10 F at 2.60 to 3.04 Å [3 more F at 3.58 to 3.69 Å]", "Cr": "6 F (2 at 1.95, 2 at 1.99 and 2 at 2.41 Å) [CrF₆ octahedron, uneven bonds]", "F1": "1 Cr at 1.95 Å and 4 Ba (2 at 3.00 and 2 at 3.04 Å)", "F2": "4 Ba (2 at 2.60 and 2 at 2.62 Å)", "F3": "2 Cr at 1.99 and 2.41 Å (146° apart) and 2 Ba at 2.86 Å"}, "shortest_distances_of_other_pairs_Å": {"Ba–Cr": 3.84}, "lowest_mixture_of_other_formulas": [{"formula": "BaCrF5", "space_group": "P2_12_12_1", "share_of_atoms": 0.518, "formation_energy_eV_per_atom": -3.615, "structure_is_from": "the Materials Project"}, {"formula": "BaF2", "space_group": "Fm-3m", "share_of_atoms": 0.444, "formation_energy_eV_per_atom": -4.197, "structure_is_from": "the Materials Project"}, {"formula": "Cr", "share_of_atoms": 0.037}], "energy_above_that_mixture_meV_per_atom": 34}, "structure": {"cell": {"a": 15.96, "b": 5.914, "c": 5.993}, "sites": [["Ba", "8d", 0.3468, 0, 0], ["Cr", "4a", 0, 0, 0], ["F", "8d", 0.1224, 0, 0], ["F", "8e", 0.25, 0.2481, 0.25], ["F", "8f", 0, 0.301, 0.1485]], "relaxed_in": "r²SCAN+U (U = 1 eV on Cr)", "before_relaxation": {"source": "a calculated one from the Materials Project", "space_group": "Cmce", "cell": {"a": 16.122, "b": 6.127, "c": 6.079}, "sites": [["Ba", "8d", 0.346, 0, 0], ["Cr", "4a", 0, 0, 0], ["F", "8d", 0.1252, 0, 0], ["F", "8e", 0.25, 0.2491, 0.25], ["F", "8f", 0, 0.2371, 0.2307]]}}, "notes_on_the_results": {"notes": ["DFT reaches this structure both by itself and after a learned potential has taken the relaxation's first steps. No distortion of lower symmetry was looked for, except any that an order of spins or orbitals brings, so the crystal may be unstable against one.", "The crystal's relaxation moved far from the starting structure.", "Through its 10 F, Ba shares faces with 4 Ba, edges with 5 Ba and 4 Cr, and corners with 4 Ba. Through its 6 F, Cr shares edges with 8 Ba, and corners with 4 Cr (Cr–F–Cr 146°).", "The lowest calculated mixture of competing phases rests on the fitted energy of Cr, with which that metal's compounds are usually off by 0.1 eV for each of its atoms, and seldom by over 0.3. Alloys and other metal-rich compounds of Cr are left out in r²SCAN+U, and one of them might lower the mixture.", "The magnetic order is undecided, since the lowest states are too close to rank with confidence.", "Occupations of the d shells' natural orbitals, out of 1 for each spin, with U = 1 eV on Cr: Cr, majority 0.99 × 3, 0.94, 0.20 and minority 0.14, 0.07, 0.06, 0.05, 0.04.", "The electrons with a U may settle in several states, and this is the lowest that a search found in this cell.", "The band gap is indirect, from a point near k = (0, 0, 0.2) to a point near k = (1, 0, 0.29). Both edges of the gap belong to the majority spin. The least direct gap within one spin lies at a point near k = (1, 0, 0.25). Here k is in the reciprocal axes of the conventional cell."]}, "run_times": {"relaxation_and_ground_state": ["The learned potential PET-OMat, first guess at the structure, which DFT may not use (18 atoms): 11 s on 4 vCPUs (AMD EPYC).", "r²SCAN+U single point, 13 runs (spin-polarised): from 17 s (18 atoms, 24 k-points, light settings) to 37 s (36 atoms, 18 k-points, light settings) on 4 vCPUs, summing to 5.2 min.", "r²SCAN+U single point, 7 runs (spin-polarised): from 12 s (36 atoms, 18 k-points, light settings) to 37 s (72 atoms, 16 k-points, light settings) on 16 vCPUs (AMD EPYC), summing to 2.3 min.", "r²SCAN+U search for the lowest filling of the orbitals, 3 runs (18 atoms, 15 k-points, spin-polarised, light settings): 16 to 21 s each on 4 vCPUs, summing to 57 s.", "r²SCAN+U relaxation, 2 runs (18 atoms, spin-polarised): 16 s (36 k-points, 6 steps) and 20 s (24 k-points, 8 steps) on 16 vCPUs (AMD EPYC).", "r²SCAN+U single point with band energies, 3 runs (18 atoms, 160 k-points, spin-polarised): from 17 s (bands at 15 k-points) to 21 s (bands at 65 k-points) on 16 vCPUs (AMD EPYC), summing to 56 s.", "Together these used 86 vCPU-minutes."]}}